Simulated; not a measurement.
{"formula": "HfZr5Si4", "space_group": "P4/m", "property": "electric field gradients and quadrupole couplings", "method": {"name": "r²SCAN", "program": "dft", "known_error": "In our tests on 74 crystals, 83 quadrupole couplings of various elements lay typically 10% from the measured ones, and within 25% four times in five, though small ones can be far off."}, "notes": ["The gradients are for atoms at rest. Vzz is the tensor's principal value of largest size. A coupling is the size of eQVzz/h, for the isotope's tabulated quadrupole moment Q (Stone, IAEA, INDC(NDS)-0833, 2021). A site's number counts its element's sites in the structure's order.", "Spin–orbit coupling is left out, which can move the gradients at and beside Hf. In our tests it moved some heavy elements' by next to nothing, and Bi's in Bi₂Se₃ by over half."], "caution": "Some of these results are doubtful; see the notes after them.", "values": {"sites": {"Hf": {"Vzz_1e21_V_per_m2": 3.26, "asymmetry": 0.0, "Vzz_axis": "along c", "isotope": "177Hf", "quadrupole_coupling_size_MHz": 266, "highest_NQR_line_MHz": 57.0}, "Zr1": {"Vzz_1e21_V_per_m2": 4.06, "asymmetry": 0.0, "isotope": "91Zr", "quadrupole_coupling_size_MHz": 17.3, "highest_NQR_line_MHz": 5.18}, "Zr2": {"Vzz_1e21_V_per_m2": -0.64, "asymmetry": 0.94, "isotope": "91Zr", "quadrupole_coupling_size_MHz": 2.73, "highest_NQR_line_MHz": 0.73}, "Si": {"Vzz_1e21_V_per_m2": 1.98, "asymmetry": 0.35}}}, "structure": {"cell": {"a": 7.08, "c": 3.709}, "sites": [["Hf", "1a", 0, 0, 0], ["Zr", "1c", 0.5, 0.5, 0], ["Zr", "4k", 0.1732, 0.3261, 0.5], ["Si", "4j", 0.1218, 0.6235, 0]], "relaxed_in": "r²SCAN", "starting_structure": "a calculated one, made by putting other elements into a structure from the Materials Project or the Crystallography Open Database and relaxing it with the learned potential PET-OMat"}, "ground_state": {"method": "r²SCAN", "program": "dft", "energy_above_hull_meV_per_atom": 0, "magnetic_order": "none"}, "notes_on_the_results": {"notes": ["At Zr1, Zr2 and Si, a coarser mesh of k-points may change the gradient by up to a quarter, or by 0.04 × 10²¹ V/m² where it is small.", "Where the asymmetry is near 1, Vzz's sign and axis say little."]}, "run_times": {"this_property": ["r²SCAN single point with electric field gradients, 2 runs (10 atoms): 11 s (1,000 k-points) and 20 s (2,048 k-points) on 16 vCPUs (AMD EPYC)."]}}